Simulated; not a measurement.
{"material": "amorphous Ga₀.₇Sc₀.₃O₁.₅ on GaN", "family": "amorphous insulators on GaN and silicon carbide", "design": {"channel": "GaN", "host": "Ga", "guest": "Sc", "share": 0.3, "nitrogen": 0}, "what": "band alignment of amorphous Ga₀.₇Sc₀.₃O₁.₅ on GaN(0001)", "method": "The line-up is the mean of 10 stacks in r²SCAN, and the insulator's edges are the median of 6 vibrating cells in dielectric-dependent PBE0. All were quenched with the learned potential PET-MAD. The channel's edges are HSE06's, with spin–orbit coupling. The code is our DFT code, but for the channel's lattice and spin–orbit shift and the permittivity, which are VASP's. The interfaces are abrupt, with no interlayer. A stack has a gap if r²SCAN gives it over 0.3 eV at its one k-point. The others are averaged in, and the barriers are unsound if they are the majority. The optical permittivity is from r²SCAN in VASP.", "check_against_measurements": {"summary": "Barriers for holes were compared with 18 photoemission values from three groups, mostly of simple oxides on GaN. A change of insulator within one group's values was 0.63 eV off, against 1.03 eV for predicting no change, but among the metal oxides alone it was hardly better than predicting no change. Barriers for electrons failed the same check (1.6 eV off, no better than no change), and oxynitrides, the interface's own dipole and the other properties are unchecked.", "properties": {"barrier for holes": {"bar": "missed, with an error in a change of 0.63 eV, where 0.5 was allowed and predicting no change gives 1.03", "least_change_taken_as_resolved": "0.65 eV"}}, "failed": {"barrier for electrons": "an error in a change of 1.63 eV, against a bar of 0.50 and 1.60 for predicting no change"}}, "known_limit": "Against 12 measured cases on GaN and SiC, ten of this method's conduction edges were within about 0.8 eV, as often high as low. MgO's was about 3 eV too low, and that of an oxide of Al and Ti 1.5 eV too high. So a change in the barrier for electrons between insulators was no better than predicting none.", "caveats": ["By our own rule, a cell is partly crystallised if its cations' strongest Bragg peak is over half a perfect crystal's. Glassy ones have 0.15 to 0.4 of it, and some lie between.", "The hybrid's gaps of these glasses can miss those of real films by about 2 eV either way. Silica's is 9.9 eV against a measured 8.9 (Afanas'ev and Stesmans, 2000), and MgO's barriers on GaN are 2.3 eV for holes and 0.1 for electrons, against a measured 1.2 and 2.8 (Supardan and colleagues, 2019)."], "against_photoemission": "This very pair wasn't compared. In the check's Ga₂O₃ on GaN, the insulator's conduction edge over the channel's valence edge is 0.38 eV below one group's measured value, and the barrier for holes is within 0.1 eV of one group's measured value. This design may miss by another amount.", "percent_of_stacks_with_a_gap": 100.0, "channel_gap_ev": 3.154, "values": {"electron_barrier_ev": 0.824, "hole_barrier_ev": 1.162, "insulator_gap_ev": 5.14, "density_g_cm3": 4.448, "optical_permittivity": 3.513}, "standard_errors_of_sampling": {"electron_barrier_ev": 0.091, "hole_barrier_ev": 0.087, "insulator_gap_ev": 0.099, "density_g_cm3": 0.049, "optical_permittivity": 0.049}, "partly_crystallised_but_counted_with_the_rest": {"stacks": "0 of 10", "cells_of_the_glass": "0 of 6"}, "definitions": "The barrier for holes is the channel's valence edge less the insulator's, and that for electrons is the insulator's conduction edge less the channel's. By our own rule, the glass's valence edge passes over one filled level for every 20 anions, which in oxides usually puts it 0.2 to 0.7 eV under the highest, and with nitrogen can put it further. Its conduction edge passes over up to as many empty levels that are spread over fewer than ten atoms.", "run_times": ["r²SCAN and HSE06 on the channel's crystal in our DFT code (4 atoms): 11 s on 16 vCPUs (Intel Xeon).", "melt, quench and vibrations of the glass with PET-MAD, 6 runs (115 atoms): 1,073 to 2,518 s each on 4 vCPUs (AMD EPYC, Intel Xeon).", "r²SCAN relaxation of the glass in our DFT code, 6 runs (115 atoms): 68 to 419 s each on 16 vCPUs (AMD EPYC, Intel Xeon).", "levels of the glass in our DFT code, once with HSE06 and twice with dielectric-dependent PBE0, 6 runs (115 atoms): 384 to 700 s each on 16 vCPUs (AMD EPYC, Intel Xeon).", "melt and quench of the insulator on the channel with PET-MAD, 10 runs (302 atoms): 812 to 4,090 s each on 16 vCPUs (AMD EPYC, Intel Xeon).", "r²SCAN relaxation of the stack in our DFT code, 10 runs (392 atoms): 371 to 760 s each on 16 vCPUs (AMD EPYC)."]}